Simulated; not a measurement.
{"formula": "ScAl3C3", "space_group": "P6_3/mmc", "property": "a calculation that gave no result", "of": {"calculation": "band gap's change with temperature"}, "method": {"name": "the non-adiabatic theory of Allen, Heine and Cardona, with r²SCAN's electrons and harmonic phonons from displaced atoms in a supercell", "program": "VASP 6.6.1, and our DFT code for the ground state and the response to a field"}, "notes": ["The remaining notes are on the crystal's structure and ground state.", "In an intermetallic compound, boride, carbide or silicide of a transition metal, the gap in r²SCAN can be too wide as well as too narrow."], "caution": "Some of these results are doubtful; see the notes after them.", "structure": {"cell": {"a": 3.346, "c": 16.722}, "sites": [["Sc", "2a", 0, 0, 0], ["Al", "2c", "1/3", "2/3", 0.25], ["Al", "4f", "1/3", "2/3", 0.6295], ["C", "2d", "1/3", "2/3", 0.75], ["C", "4f", "1/3", "2/3", 0.0869]], "relaxed_in": "r²SCAN", "starting_structure": "a calculated one from the Materials Project"}, "ground_state": {"method": "r²SCAN", "program": "our DFT code", "energy_above_hull_meV_per_atom": 0, "magnetic_order": "none"}, "notes_on_the_results": {"notes": ["In r²SCAN it has an imaginary phonon, of 10i meV, away from Γ, so there are no harmonic vibrations to average over. That phonon's wave vector is (0.333, 0.333, 0), in the reciprocal axes of the cell that is given.", "The gap is narrower than any on which the supercell's one wave vector has been tested, so that may screen the vibrations wrongly.", "The remaining notes are on the crystal's structure and ground state.", "The crystal's relaxation began in space group P6_3mc with 14 atoms in the primitive cell, and ended within 0.03 Å of the higher symmetry of space group P6_3/mmc."]}, "run_times": {"this_calculation": ["Our DFT code, r²SCAN single point (14 atoms, 128 k-points): 5 s on 4 vCPUs (AMD EPYC).", "Our DFT code, r²SCAN DFPT permittivity and Born charges with their ground state (14 atoms, 128 k-points, 363-point k-mesh for the density and further k-points of its own for the field's response): 30 s on 16 vCPUs (AMD EPYC).", "The learned potential PET-OMAD, relaxation, and quasi-harmonic phonons in supercells (14-atom unit cell): 1.9 min on 4 vCPUs (AMD EPYC).", "The learned potential PET-MAD, relaxation, and quasi-harmonic phonons in supercells (14-atom unit cell): 3.2 min on 4 vCPUs (AMD EPYC)."]}}